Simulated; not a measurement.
{"formula": "NaUO3Cl", "space_group": "P2_1/m", "property": "orbital make-up of the electronic states", "method": {"name": "r²SCAN+rVV10, with Löwdin's projections of the states", "program": "our DFT code", "known_error": "In our tests on 61 crystals, our DFT code and VASP agreed within 0.05 eV on a centre and 1 point on a share nine times in ten, but another choice of orbitals often changes a share by 10 to 60% of itself, and typically moves a centre by 0.1 eV, or by 0.3 for an early metal's d and 0.7 for a metal's p."}, "notes": ["Our DFT code projects the states on free atoms' orbitals, made orthogonal by Löwdin's method, and our own script averages over energy, so counts and shares are approximate.", "A shell's centre is the mean energy of the middle 80% of its filled states, over all its element's atoms, and its marks are the means around their 10% and 90% points. Its count includes its share of the bonds, so a formally empty shell has one too.", "What a shell has below the lowest energy that is counted, as in the 2s bands of N, O and F, is left out, so its count can be short.", "Energies are from the valence-band top, and states are counted down to −12 eV. A shell may have gaps between its marks, so its centre is a mean and needn't be a level. Weight in a distant band can pull a mark far out, and the centre too.", "In reality the 5f states of U are much changed by spin–orbit coupling and by correlation, which are left out, so their figures are only a rough guide.", "The shares of the highest filled and the lowest empty state are means over any states that are degenerate with them. Those within 0.3 eV can differ, since a flatter band nearby can outweigh that state.", "The rest of the states lies in shells that aren't named, such as most elements' outer s, or in no orbital, as between the atoms. Most metals' empty p shells aren't projected on, so their neighbours' counts and shares take in part of that weight.", "The d shell of U is wide enough to take in part of the neighbours' states, so its weight in the filled states can be too high.", "The remaining notes are on the crystal's structure and ground state.", "Where empty 5f levels set the gap, that in r²SCAN+rVV10 can be far narrower than a hybrid functional's, and we haven't tested it against measurement.", "With spin–orbit coupling a gap in r²SCAN+rVV10 is usually too narrow, so it needn't be nearer the real one than the gap without."], "structure": {"cell": {"a": 6.15, "b": 4.009, "c": 8.674, "beta": 94.12}, "sites": [["Na", "2e", 0.118, 0.25, 0.1841], ["U", "2e", 0.3981, 0.25, 0.8262], ["O", "2e", 0.1237, 0.25, 0.8974], ["O", "2e", 0.5156, 0.25, 0.0859], ["O", "2e", 0.6678, 0.25, 0.7525], ["Cl", "2e", 0.7736, 0.25, 0.3866]], "relaxed_in": "r²SCAN+rVV10", "starting_structure": "a calculated one, made by putting other elements into a structure from the Materials Project or the Crystallography Open Database and relaxing it with the learned potential PET-OMat"}, "values": {"filled_shells": {"U 6d": {"electrons_per_atom": 1.7, "centre_eV": -3.36, "lower_mark_eV": -4.3, "upper_mark_eV": -2.0}, "U 5f": {"electrons_per_atom": 2.6, "centre_eV": -1.85, "lower_mark_eV": -3.2, "upper_mark_eV": -0.5}, "O 2p": {"electrons_per_atom": 4.4, "centre_eV": -2.45, "lower_mark_eV": -4.0, "upper_mark_eV": -0.7}, "Cl 3p": {"electrons_per_atom": 5.4, "centre_eV": -1.44, "lower_mark_eV": -2.6, "upper_mark_eV": -0.7}}, "shares_within_0.3_eV_of_the_valence_band_top_percent": {"O 2p": 62, "U 5f": 17, "Cl 3p": 13, "U 6d": 1, "the rest": 8}, "shares_within_0.3_eV_of_the_conduction_band_bottom_percent": {"U 5f": 98, "Cl 3p": 1, "O 2p": 1}, "shares_of_the_highest_filled_state_percent": {"O 2p": 63, "U 5f": 26, "Cl 3p": 1, "the rest": 10}, "shares_of_the_lowest_empty_state_percent": {"U 5f": 99}}, "ground_state": {"method": "r²SCAN+rVV10", "program": "our DFT code", "energy_above_hull_meV_per_atom": 22, "magnetic_order": "none"}, "run_times": {"this_property": ["Our DFT code, r²SCAN+rVV10 single point with density of states (12 atoms, 72 k-points, 882-point k-mesh for the density of states): 13 s on 16 vCPUs (AMD EPYC)."]}}